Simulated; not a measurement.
{"formula": "PtAl", "space_group": "P2_13", "property": "plasma frequency and Fermi velocity", "method": {"name": "r²SCAN", "program": "The DFT code and BoltzTraP2 26.3.1", "known_error": "In our tests on 28 metals, its plasma frequencies missed the measured ones by 13% in the median and were mostly too high, most of all in the magnets Fe and FeSn, at 1.7 and 2.6 times the measured."}, "notes": ["BoltzTraP2 interpolated the bands from 292 irreducible k-points. The sums over the Fermi surface are at 300 K, without spin–orbit coupling. The plasma frequency is Drude's, unscreened. All electrons are taken to have one mean free path λ, which isn't calculated. Correlations that make electrons heavier are left out."], "caution": "The crystal's structure or ground state is in some doubt; see the notes after the results.", "structure": {"cell": {"a": 4.879}, "sites": [["Pt", "4a", 0.0951, 0.0951, 0.0951], ["Al", "4a", 0.4059, 0.4059, 0.4059]], "relaxed_in": "r²SCAN", "starting_structure": "a calculated one from the Materials Project"}, "values": {"plasma_frequency_eV": 2.91, "rms_fermi_velocity_1e5_m_per_s": 5.85, "resistivity_times_mean_free_path_1e-16_ohm_m2": 37.0}, "ground_state": {"method": "r²SCAN", "program": "dft", "energy_above_hull_meV_per_atom": 0, "magnetic_order": "none"}, "notes_on_the_results": {"notes": ["The remaining notes are on the crystal's structure and ground state.", "Learned potentials relaxed some other structures of this formula and put them higher, and DFT didn't calculate them, so one may still be lower.", "Spin–orbit coupling takes the ground state's density of states at the Fermi level from 0.14 to 0.17 per eV per atom."]}, "run_times": {"this_property": ["r²SCAN single point with band energies, 2 runs (8 atoms, 432 k-points): 31 s (bands at 48 k-points) and 39 s (bands at 121 k-points) on 4 vCPUs (Intel Xeon).", "r²SCAN single point with band energies, 3 runs (8 atoms, 432 k-points): from 7 s to 12 s (both of those: bands at 320 k-points) on 16 vCPUs (AMD EPYC), summing to 30 s.", "BoltzTraP2, band interpolation and Boltzmann transport, 3 runs (8 atoms, 4 bands): from 6 s (48 irreducible k-points) to 7 s (292 irreducible k-points) on 4 vCPUs (AMD EPYC), summing to 19 s.", "Together these used 14 vCPU-minutes."]}}